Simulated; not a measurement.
{"formula": "Rb2YAcS4", "space_group": "P2/m", "property": "effective masses", "method": {"name": "r²SCAN+rVV10 without spin–orbit coupling or phonons, as the bare bands' conductivity masses, averaged over each edge's carriers at 300 K", "program": "The DFT code and BoltzTraP2 26.3.1", "known_error": "In our tests against HSE06 with spin–orbit coupling, r²SCAN's mean masses were 8% off for the electrons of 12 semiconductors and 13% off for the holes of nine, which were mostly too light."}, "notes": ["A carrier's mass is the harmonic mean over directions.", "The distance to the next band is the least at one k-point, among the states within 0.1 eV of the edge.", "Spin–orbit coupling on its heavy atoms can change the masses markedly.", "Coordinates of k are in the reciprocal axes of the conventional cell.", "The remaining notes are on the crystal's structure and ground state.", "The gap in r²SCAN+rVV10 is typically 20 to 30% too narrow, by our tests."], "values": {"electron_mass_mₑ": 0.62, "electron_masses_by_direction_mₑ": {"along b": 0.55, "at 6° from a": 0.6, "at 6° from the normal to the ab plane": 0.75}, "electron_density_of_states_mass_mₑ": 0.96, "effective_density_of_conduction_states_at_300_K_per_cm3": 2.4e+19, "conduction_bottom_at": "zone-boundary point k = (0.5, 0.5, −0.5)", "distance_to_the_next_conduction_band_eV": 0.06, "hole_mass_mₑ": 1.2, "hole_masses_by_direction_mₑ": {"at 8° from a": 0.68, "along b": 1.4, "at 8° from the normal to the ab plane": 3.9}, "hole_density_of_states_mass_mₑ": 1.6, "effective_density_of_valence_states_at_300_K_per_cm3": 5e+19, "valence_top_at": "Γ", "distance_to_the_next_valence_band_eV": 0.0}, "structure": {"cell": {"a": 7.365, "b": 4.24, "c": 8.006, "beta": 107.71}, "sites": [["Rb", "1a", 0, 0, 0], ["Rb", "1e", 0.5, 0.5, 0], ["Y", "1f", 0, 0.5, 0.5], ["Ac", "1g", 0.5, 0, 0.5], ["S", "2m", 0.2157, 0, 0.6962], ["S", "2n", 0.2465, 0.5, 0.2966]], "relaxed_in": "r²SCAN+rVV10", "starting_structure": "a calculated one from the Alexandria database"}, "ground_state": {"method": "r²SCAN+rVV10", "program": "dft", "energy_above_hull_meV_per_atom": 26, "magnetic_order": "none"}, "notes_on_the_results": {"notes": ["The conduction band comes within 0.02 eV of its bottom at Γ too."]}, "run_times": {"this_property": ["r²SCAN+rVV10 single point with band energies (8 atoms, 36 k-points, bands at 64 k-points): 24 s on 4 vCPUs (Intel Xeon).", "r²SCAN+rVV10 single point with band energies, 5 runs (8 atoms, 36 k-points): from 9 s (bands at 106 k-points) to 19 s (bands at 257 k-points) on 16 vCPUs (Intel Xeon), summing to 76 s.", "BoltzTraP2, band interpolation and Boltzmann transport (8 atoms, 7 bands, 676 irreducible k-points): 40 s on 4 vCPUs (Intel Xeon).", "Together these used 25 vCPU-minutes."]}}